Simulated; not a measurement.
{"formula": "SrMg4Sn3", "space_group": "P4/mmm", "property": "optical response and colour of a metal", "method": {"name": "r²SCAN", "program": "dft", "known_error": "In our tests on 21 metals, its reflectance near 633 nm missed the measured one by 4 percentage points in the median, but by 19 to 28 in copper, TiN and AuAl₂, and in an earlier test by 38 in VN."}, "notes": ["The spectrum is that of independent particles, without local fields or spin–orbit coupling. The free electrons' damping isn't calculated, but taken as 0.1 eV. The transitions between bands are smeared by 0.1 eV, and their lifetimes, which would smooth peaks and dips, are left out.", "A reflectance is a flat surface's at normal incidence, and the colour is that of its mirror reflection in daylight. They and ε are means over polarisations. The film is free-standing and has that mean ε, and the sunlight is AM1.5G. The sphere is far smaller than the wavelength, and a value for a range is a mean over photon energy."], "caution": "Some of these results are doubtful; see the notes after them.", "structure": {"cell": {"a": 4.8, "c": 9.458}, "sites": [["Sr", "1a", 0, 0, 0], ["Mg", "4i", 0, 0.5, 0.3208], ["Sn", "1b", 0, 0, 0.5], ["Sn", "2h", 0.5, 0.5, 0.1512]], "relaxed_in": "r²SCAN", "starting_structure": "a calculated one from the Open Quantum Materials Database"}, "values": {"unscreened_plasma_energy_of_free_electrons_eV": null, "polarisation_of_plasmon_and_onset": "none, as they are those of the mean ε", "lowest_plasmon_eV": null, "interband_onset_eV": null, "reflectance_percent": {"450 nm": 59, "550 nm": 55, "633 nm": 50, "650 nm": 49}, "permittivity_at_633_nm": {"ε1": 24, "ε2": 18}, "interband_ε2": {"0.5 eV": 1.6, "0.75 eV": 1.7, "1 eV": 3.4, "1.25 eV": 6.2, "1.5 eV": 12, "2 eV": 18, "3 eV": 26, "5 eV": 4.2}, "colour_CIELAB": {"L*": 79, "a*": -2, "b*": -4, "C*": 5}, "sunlight_absorbed_by_an_opaque_piece_percent": 51, "daylight_through_a_10_nm_film_percent": 15, "width_of_hyperbolic_range_eV": 0.0, "absorption_of_a_small_sphere_in_water_um2_per_um3": {"400 to 700 nm": 7.0, "700 to 1350 nm": 1.5}, "mean_interband_ε2_from_800_to_2500_nm": 4.8}, "ground_state": {"method": "r²SCAN", "program": "dft", "energy_above_hull_meV_per_atom": 3, "magnetic_order": "none"}, "notes_on_the_results": {"notes": ["In this method it is a semimetal, whose few free carriers depend on how the Fermi level is smeared. Their plasma energy comes out about 1.4 eV (1.5 across c and 1.4 along c), which is too rough to count as a value, and the plasmon gets none either.", "Up to 8 eV, the mean ε₂ of the transitions between bands has a local peak of 32 at 2.5 eV. It is already over 1 at 0.3 eV, the lowest energy that is looked at, so no onset is given.", "At 633 nm, depending on the polarisation, it reflects 49% across c and 52% along c, a contrast of 3 points.", "The absorption of a small sphere of it in water has no strong, clear peak between 0.5 and 5 eV, but rises to 88 μm² per μm³ by 5 eV. The sphere's plasmon needs ε₁ near −3.5 and a small ε₂.", "From 2.73 eV to 2.96 eV, ε₁ is negative for one polarisation and positive for another, and that is the widest of several such stretches. But to count as hyperbolic it has to be larger in size than ε₂ in both, and no such range is 0.05 eV wide. Within that stretch it comes nearest at 2.78 eV, where ε is 2.4 + 27i across c and −3.4 + 35i along c."]}, "run_times": {"this_property": ["r²SCAN single point with independent-particle optics (8 atoms, 294 k-points, 65 empty bands, k·p interpolation between the k-points): 6.9 min on 4 vCPUs (AMD EPYC)."]}}